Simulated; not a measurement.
{"formula": "CaNiAl3", "space_group": "P2_1/m", "property": "plasma frequency and Fermi velocity", "method": {"name": "r²SCAN", "program": "The DFT code and BoltzTraP2 26.3.1", "known_error": "In our tests on 28 metals, its plasma frequencies missed the measured ones by 13% in the median and were mostly too high, most of all in the magnets Fe and FeSn, at 1.7 and 2.6 times the measured."}, "notes": ["BoltzTraP2 interpolated the bands from 2321 irreducible k-points. The sums over the Fermi surface are at 300 K, without spin–orbit coupling. The plasma frequency is Drude's, unscreened. All electrons are taken to have one mean free path λ, which isn't calculated. Correlations that make electrons heavier are left out."], "values": {"plasma_frequency_eV": 4.52, "rms_fermi_velocity_1e5_m_per_s": 5.78, "resistivity_times_mean_free_path_1e-16_ohm_m2": 15.3, "lowest_plasma_frequency_eV": 3.31, "highest_plasma_frequency_eV": 5.92, "resistivity_times_mean_free_path_along_best_axis_1e-16_ohm_m2": 9.77, "resistivity_times_mean_free_path_along_worst_axis_1e-16_ohm_m2": 24.2}, "structure": {"cell": {"a": 6.721, "b": 4.026, "c": 6.918, "beta": 106.73}, "sites": [["Ca", "2e", 0.1916, 0.25, 0.1734], ["Ni", "2e", 0.4603, 0.25, 0.7361], ["Al", "2e", 0.0955, 0.25, 0.6406], ["Al", "2e", 0.6416, 0.25, 0.0967], ["Al", "2e", 0.6456, 0.25, 0.4786]], "relaxed_in": "r²SCAN", "starting_structure": "a calculated one from the Alexandria database"}, "ground_state": {"method": "r²SCAN", "program": "dft", "energy_above_hull_meV_per_atom": 38, "magnetic_order": "none"}, "notes_on_the_results": {"notes": ["The plasma frequency is 5.92 eV along b, 3.90 at 16° from [101] and 3.31 at 14° from [10−1], with a root mean square of 4.52. On their own k-mesh, these sums have 0.42 states per eV and atom at the Fermi level.", "The resistivity times λ is 9.77 × 10⁻¹⁶ Ω m² along b, 19.2 at 16° from the normal to the bc plane and 24.2 at 16° from c, with a harmonic mean of 15.3.", "The remaining notes are on the crystal's structure and ground state.", "Another structure of this formula, one from Alexandria in space group Pnma, lies 22 meV per atom below the crystal."]}, "run_times": {"this_property": ["r²SCAN single point with band energies, 8 runs (10 atoms, 240 k-points): from 8 s (bands at 324 k-points) to 23 s (bands at 1,160 k-points) on 16 vCPUs (Intel Xeon), summing to 1.9 min.", "BoltzTraP2, band interpolation and Boltzmann transport, 4 runs (10 atoms, 7 bands): from 4 s (113 irreducible k-points) to 27 s (2,321 irreducible k-points) on 4 vCPUs (AMD EPYC), summing to 43 s.", "Together these used 34 vCPU-minutes."]}}